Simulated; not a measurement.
{"formula": "Ce2NCl3", "space_group": "Ibam", "property": "lattice thermal conductivity", "of": {"temperature_K": 300}, "method": {"name": "harmonic phonons by finite displacements in r²SCAN+U", "program": "Our DFT code for the forces and phonopy 4.13 for the interpolation, with our own scripts for the force constants and sums", "known_error": "In our tests of r²SCAN, 11 of 136 crystals with a measured structure had an imaginary mode, and in 7 crystals whose lowest mode was at 20i to 73i cm⁻¹, VASP's lay within 9 cm⁻¹ of it."}, "notes": ["Wavevectors q are in the reciprocal axes of the conventional cell.", "The remaining notes are on the crystal's structure and ground state.", "In our tests on UO₂, CeO₂ and CeF₃, the gap in r²SCAN+U was about 1 to 3 eV too narrow (against the measured gaps in Chen and Kaltsoyannis, J. Phys. Chem. C 126, 11426, 2022; Lukens et al., Chemical Science, 2023; and Itoh et al., Journal of Luminescence, 2009).", "r²SCAN+U can choose the wrong magnetic order, or give one to a crystal that really has none."], "caution": "Some of these results are doubtful; see the notes after them.", "structure": {"cell": {"a": 6.892, "b": 13.721, "c": 6.112}, "sites": [["Ce", "8j", 0.1756, 0.0935, 0], ["N", "4a", 0, 0, 0.25], ["Cl", "4b", 0.5, 0, 0.25], ["Cl", "8j", 0.1851, 0.8021, 0]], "relaxed_in": "r²SCAN+U (U = 1 eV on Ce)", "starting_structure": "a measured one from the Crystallography Open Database"}, "values": {"conductivity_W_per_m_K": null}, "ground_state": {"method": "r²SCAN+U", "program": "our DFT code", "energy_above_hull_meV_per_atom": 0, "magnetic_order": "antiferromagnetic", "kind_of_order_is_decided_in_this_method": false}, "notes_on_the_results": {"notes": ["No conductivity was calculated, since the Boltzmann equation needs every phonon to be real.", "There are imaginary modes at 2 of the 5 wavevectors that were calculated. The lowest calculated mode is 23i cm⁻¹ at q = (1/2, 1/2, 0). It has 62% of its kinetic energy on Ce and 36% on Cl. Cl moves furthest. So the crystal would probably distort at 0 K, unless zero-point motion prevents it. Heat can make such a structure stable, which harmonic phonons can't show.", "The remaining notes are on the crystal's structure and ground state.", "The magnetic order is undecided, since the lowest states are too close to rank with confidence.", "The gap depends on the order: in r²SCAN+U and on the same k-points, another state, with a net moment of 1.0 μB per formula unit, has a gap that is 0.13 eV narrower."]}, "run_times": {"this_property": ["Our DFT code, r²SCAN+U single point (12 atoms, 128 k-points, spin-polarised): 5.6 min on 4 vCPUs (AMD EPYC).", "Our DFT code, r²SCAN+U single point, 47 runs (spin-polarised): from 2.6 min (12 atoms, 128 k-points) to 8.9 min (24 atoms, 64 k-points) on 16 vCPUs (AMD EPYC), summing to 4.3 h.", "Our DFT code, PBEsol+U single point, 5 runs (12 atoms, spin-polarised): from 17 s (16 k-points, light settings) to 2.9 min (128 k-points) on 4 vCPUs (AMD EPYC), summing to 6.9 min.", "Our DFT code, PBEsol+U search for the lowest filling of the orbitals, 2 runs (12 atoms, 16 k-points, spin-polarised, light settings): 25 s to 1.8 min each on 4 vCPUs (AMD EPYC).", "Our DFT code, PBEsol+U relaxation (12 atoms, 32 k-points, spin-polarised, 6 steps): 3.4 min on 4 vCPUs (AMD EPYC).", "Our DFT code, PBEsol+U single point with band energies (12 atoms, 128 k-points, bands at 60 k-points, spin-polarised): 47 s on 16 vCPUs (AMD EPYC).", "Our DFT code, PBEsol+U single point with band energies (12 atoms, 128 k-points, bands at 4 k-points, spin-polarised): 1.9 min on 4 vCPUs (AMD EPYC).", "Our DFT code, PBEsol+U DFPT permittivity and Born charges with their ground state (12 atoms, 32 k-points, 64-point k-mesh for the field's response in a reduced basis, 432-point k-mesh for the sum of the electric susceptibility, spin-polarised): 2.9 min on 16 vCPUs (AMD EPYC).", "phonopy, phonon spectrum and thermal properties from given force constants (12 atoms): 13 s on 4 vCPUs (Intel Xeon).", "phonopy, phonon density of states from given force constants (12 atoms): 5 s on 4 vCPUs (Intel Xeon).", "Together these used 71 vCPU-hours."]}}